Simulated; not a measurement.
{"formula": "Pd8AuGa2", "space_group": "C2/m", "property": "optical response and colour of a metal", "method": {"name": "r²SCAN", "program": "dft", "known_error": "In our tests on 21 metals, its reflectance near 633 nm missed the measured one by 4 percentage points in the median, but by 19 to 28 in copper, TiN and AuAl₂, and in an earlier test by 38 in VN."}, "notes": ["The spectrum is that of independent particles, without local fields or spin–orbit coupling. The free electrons' damping isn't calculated, but taken as 0.1 eV. The transitions between bands are smeared by 0.1 eV, and their lifetimes, which would smooth peaks and dips, are left out.", "A reflectance is a flat surface's at normal incidence, and the colour is that of its mirror reflection in daylight. They and ε are means over polarisations. The film is free-standing and has that mean ε, and the sunlight is AM1.5G. The sphere is far smaller than the wavelength, and a value for a range is a mean over photon energy.", "The lowest plasmon is taken as the first energy at which ε₁ rises through zero with an ε₂ under 2, or under 5 if that zero is sharp."], "structure": {"cell": {"a": 13.778, "b": 4.024, "c": 6.343, "beta": 110.12}, "sites": [["Pd", "4i", 0.1044, 0, 0.4706], ["Pd", "4i", 0.1794, 0, 0.9261], ["Pd", "4i", 0.3449, 0, 0.7769], ["Pd", "4i", 0.4576, 0, 0.2721], ["Au", "2a", 0, 0, 0], ["Ga", "4i", 0.2832, 0, 0.3388]], "relaxed_in": "r²SCAN", "starting_structure": "a calculated one from the Alexandria database"}, "values": {"unscreened_plasma_energy_of_free_electrons_eV": 4.66, "least_unscreened_plasma_energy_over_polarisations_eV": 4.17, "polarisation_of_plasmon_and_onset": "in the direction in which the crystal conducts best", "lowest_plasmon_eV": null, "interband_onset_eV": null, "reflectance_percent": {"450 nm": 54, "550 nm": 60, "633 nm": 63, "650 nm": 64}, "permittivity_at_633_nm": {"ε1": -8.8, "ε2": 18}, "interband_ε2": {"0.5 eV": 66, "0.75 eV": 54, "1 eV": 45, "1.25 eV": 32, "1.5 eV": 26, "2 eV": 17, "3 eV": 10, "5 eV": 5.4}, "plasmonic_quality_−ε1/ε2_at_633_nm": 0.5, "colour_CIELAB": {"L*": 82, "a*": 1, "b*": 5, "C*": 5}, "sunlight_absorbed_by_an_opaque_piece_percent": 34, "daylight_through_a_10_nm_film_percent": 27, "width_of_hyperbolic_range_eV": 0.0, "absorption_of_a_small_sphere_in_water_um2_per_um3": {"400 to 700 nm": 20, "700 to 1350 nm": 4.4}, "mean_interband_ε2_from_800_to_2500_nm": 43}, "ground_state": {"method": "r²SCAN", "program": "dft", "energy_above_hull_meV_per_atom": 8, "magnetic_order": "none"}, "notes_on_the_results": {"notes": ["The free electrons' plasma energy is 4.66 eV (5.0 nearly perpendicular to the ab plane, 4.7 at 8° from a and 4.2 along b). The plasmon is given for light polarised in the direction in which the crystal conducts best. That polarisation's ε₁ first rises through zero at 6.68 eV, but with an ε₂ of 3.8 that is too damped to count as a plasmon. With such a loss a zero counts only if its width is under a fifth of its energy, and this one's width is more than that energy. That polarisation has no plasmon up to 24 eV.", "For light polarised in the direction in which the crystal conducts best, the ε₂ of the transitions between bands is already over 1 at 0.3 eV, the lowest energy that is looked at, so no onset is given.", "At 633 nm, depending on the polarisation, the reflectance runs from 61 to 65%, a contrast of 4 points.", "The absorption of a small sphere of it in water has no strong, clear peak between 0.5 and 5 eV, but rises to 74 μm² per μm³ by 5 eV. The sphere's plasmon needs ε₁ near −3.5 and a small ε₂.", "From 4.87 eV to 5.66 eV, ε₁ is negative for one polarisation and positive for another, and that is the widest of several such stretches. But to count as hyperbolic it has to be larger in size than ε₂ in both, and no such range is 0.05 eV wide. Within that stretch it comes nearest at 5.20 eV, where ε is −0.85 + 5.4i at 47° from a and 0.53 + 5.6i at 27° from c."]}, "run_times": {"this_property": ["r²SCAN single point with independent-particle optics (11 atoms, 432 k-points, 187 bands, k·p interpolation between the k-points): 95 s on 16 vCPUs (AMD EPYC)."]}}